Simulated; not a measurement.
{"formula": "KAgPuTeSe2", "space_group": "P2_1/m", "property": "Bader charges", "method": {"name": "r²SCAN+rVV10, with Bader's analysis of the density", "program": "our DFT code", "known_error": "In our tests on over 100 crystals, our DFT code's and VASP's mean charges of an element differed by 0.01 e in the median, and by about 0.3 e at most, in perchlorates, where our DFT code's match a calculation with all the electrons."}, "notes": ["Sites are numbered by element in the order of the structure's list, and are given only where an element's atoms differ by 0.05 e or more.", "A Bader charge is not an oxidation state: in a salt it's usually smaller, and in an alloy it also counts how the atoms share the space.", "Our own script averages the atoms' charges, and gives any maximum of the density on a bond between two like atoms of a non-metal or metalloid to those atoms.", "Electrons between the atoms, as in an electride, count as an atom's unless the density has a maximum there.", "The values leave out spin–orbit coupling.", "The remaining notes are on the crystal's structure and ground state.", "A partly filled 5f shell has several states in r²SCAN, and a calculation can end in one that is up to 0.1 eV per atom above the lowest, with another gap and another ranking of the magnetic orders. In our tests, r²SCAN's volumes for metals with moments on plutonium ran from 6% too small to 10% too large.", "The ground state's moments on plutonium are the spins alone, without the orbital moments that spin–orbit coupling brings. The real moments on plutonium, and their order, may be quite different, and in many such metals they vanish.", "DFT can miss strong correlation in the 5f bands of plutonium, so the real states at the Fermi level may be quite different.", "r²SCAN+rVV10 can give a metal moments that are too large, or that the real one lacks, and can choose the wrong order."], "caution": "The crystal's structure or ground state is in some doubt; see the notes after the results.", "structure": {"cell": {"a": 8.682, "b": 4.238, "c": 9.935, "beta": 105.55}, "sites": [["K", "2e", 0.1941, 0.25, 0.2247], ["Ag", "2e", 0.0794, 0.25, 0.5884], ["Pu", "2e", 0.6746, 0.25, 0.1513], ["Te", "2e", 0.7361, 0.25, 0.4709], ["Se", "2e", 0.1139, 0.25, 0.8648], ["Se", "2e", 0.5499, 0.25, 0.8545]], "relaxed_in": "r²SCAN+rVV10", "starting_structure": "a calculated one from the Open Quantum Materials Database"}, "values": {"mean_charges_e": {"K": 0.81, "Ag": 0.09, "Pu": 1.77, "Te": -0.55, "Se": -1.06}, "charges_of_unlike_sites_e": {"Se1": -1.03, "Se2": -1.08}, "mean_basin_volumes_Å3": {"K": 21.4, "Ag": 20.9, "Pu": 20.5, "Te": 42.9, "Se": 35.2}}, "ground_state": {"method": "r²SCAN+rVV10", "program": "our DFT code", "energy_above_hull_meV_per_atom": 31, "magnetic_order": "ferromagnetic", "kind_of_order_is_decided_in_this_method": false}, "notes_on_the_results": {"notes": ["The remaining notes are on the crystal's structure and ground state.", "The magnetic order is undecided, since the lowest states are too close to rank with confidence.", "A distortion to a lower symmetry strains the crystal by up to 0.2% and shifts atoms by up to 0.03 Å, which is averaged out in the structure that is given."]}, "run_times": {"this_property": ["Our DFT code, r²SCAN+rVV10 single point with Bader charges (48 atoms, 96 k-points, spin-polarised): 62 min on 32 vCPUs (AMD EPYC)."]}}